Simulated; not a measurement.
{"formula": "CuP2Se", "space_group": "Pbca", "property": "point defect", "of": {"defect": "Cl on Se's site"}, "method": {"name": "HSE06 supercell at one k-point, with the atoms held where r²SCAN+rVV10 left them after a search in PBEsol, and corrected for its size", "program": "VASP 6.6.1, with our DFT code for the band gap and the permittivities, and pydefect 0.10.1 for the correction"}, "notes": ["Charges from +1 to −1 were calculated, in a supercell of 128 atoms whose images lie 12.9 Å apart. There, at one mean-value k-point, away from Γ, VASP relaxed eleven defect structures with PBEsol, and then, with r²SCAN+rVV10, the best at each charge that the defect held. A relaxation stops, often at its first step in the second functional, once it is predicted to gain under 4 meV more in the first or 8 meV in the second, and that gain is counted. One that runs out of steps may have up to 50 meV left. The size correction (after Kumagai and Oba) uses a static permittivity of 10.3 to 14.8 by axis.", "Only the nearest neighbours are listed, so longer bonds may be left out.", "The remaining notes are on the crystal's structure and ground state.", "r²SCAN+rVV10 puts Cu's and Ag's filled d levels too high, so such a compound's gap is typically 0.6 to 1.1 eV too narrow, and can close."], "caution": "Some of these results are doubtful; see the notes after them.", "structure": {"cell": {"a": 5.596, "b": 6.492, "c": 16.638}, "sites": [["Cu", "8c", 0.1613, 0.0742, 0.1205], ["P", "8c", 0.1975, 0.7161, 0.4072], ["P", "8c", 0.1959, 0.52, 0.996], ["Se", "8c", 0.0095, 0.7447, 0.6807]], "relaxed_in": "r²SCAN+rVV10", "starting_structure": "a calculated one from the Materials Cloud three-dimensional crystals database, as copied in the data set Massive Atomic Diversity"}, "values": {"host_band_gap_eV": 1.46, "stable_charges": [0, -1], "transition_levels": [{"charges": "0/-1", "above_valence_band_eV": 0.55, "below_conduction_band_eV": 0.91}]}, "ground_state": {"method": "r²SCAN+rVV10", "program": "our DFT code", "energy_above_hull_meV_per_atom": 0, "magnetic_order": "none"}, "notes_on_the_results": {"notes": ["VASP then ran HSE06 on three of the defect's structures and on the perfect cell, with the atoms held. Those are the states that were stable in r²SCAN or might become so, and the hybrid hasn't tested any other charge. The valence-band top is the perfect cell's highest level, moved by r²SCAN's step from its k-point to the true top, and the gap of 1.5 eV is HSE06's by our DFT code.", "As the Fermi level rises through the gap, the defect's charge goes from 0 to −1. (0/−1) lies 0.55 eV above the valence-band top and 0.91 eV below the conduction-band bottom. No positive state was found to be stable in the gap (though the crossing (+1/0) lies only 0.03 eV inside the valence band).", "Counting from the valence-band top, the study from r²SCAN+rVV10's energies, in the same gap, has (0/−1) at 0.22 eV. Not all of that study's levels are settled.", "At a charge of 0, with one unpaired electron and 51% of the atoms' spin on one P and one Cl, it has 2 Cu at 2.26 to 2.35 Å, where Se had 1 P at 2.29 Å and 2 Cu at 2.40 to 2.45 Å (of which 1 P is now 2.95 Å away), and lies 0.4 Å off the site. At a charge of −1, it has 2 Cu at 2.27 to 2.32 Å, where Se had 1 P at 2.29 Å and 2 Cu at 2.40 to 2.45 Å (of which 1 P is now 3.10 Å away), and lies 0.6 Å off the site.", "At a charge of −1 at least one starting structure didn't settle, or rearranged the whole cell, and is left out."], "on_the_method": {"known_error": "Twenty donors' levels were 0.13 eV from measured ones on average, but the eight deeper than 0.1 eV were 0.3 off and the worst 1.2."}}, "run_times": {"this_property": ["Our DFT code, r²SCAN single point (32 atoms, 18 k-points): 38 s on 4 vCPUs (Intel Xeon).", "Our DFT code, r²SCAN single point (32 atoms, 72 k-points): 14 s on 16 vCPUs (AMD EPYC).", "Our DFT code, r²SCAN single point with band energies, 3 runs (32 atoms, 40 k-points): from 19 s (bands at 23 k-points) to 37 s (bands at 79 k-points) on 16 vCPUs (AMD EPYC), summing to 80 s.", "Our DFT code, HSE06 single point with band energies (32 atoms, 30 k-points, bands at 4 k-points): 69 min on 32 vCPUs (AMD EPYC).", "Our DFT code, r²SCAN single point with band energies (32 atoms, 36 k-points, bands at 4 k-points): 17 s on 16 vCPUs (AMD EPYC).", "Our DFT code, r²SCAN DFPT Γ-point phonons, permittivity and Born charges with their ground state (32 atoms, 40 k-points, further k-points of its own for the field's response): 4.0 min on 16 vCPUs (AMD EPYC).", "pydefect, finite-size charge corrections, 12 runs: 2 to 3 s each on 4 vCPUs, summing to 33 s.", "Its runs, timed or not, include those on the perfect crystal, and the semilocal search for the defect's structures."]}}